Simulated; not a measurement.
{"material": "amorphous Ge₅₀In₂₀Se₃₀", "family": "infrared chalcogenide glasses", "design": {"base": "Ge", "second": "In", "second_percent": 20, "third": "Se", "third_percent": 30, "fourth": null, "fourth_percent": 0}, "nominal_atomic_percent": {"Ge": 50.0, "In": 20.0, "Se": 30.0}, "method": "One cell of this glass, which learned potentials quenched from the melt and DFT then relaxed. One cell's values scatter about the glass's. The melts were cooled under a load, which was chosen to bring six trial glasses near their measured densities. So fast a quench leaves more disorder than a real glass has, and the composition may really crystallise or unmix. The cells were relaxed in r²SCAN+rVV10 at one k-point, without spin, first by VASP and then more tightly by our DFT code, which moved this cell's atoms by up to 0.94 Å. The density, the neighbours, the spectrum and HSE06's levels are our DFT code's, of the cells as it left them. The moduli, the formation energy and any dielectric constant are VASP's, of the cells as VASP had left them. A cell counts as relaxed if no force is over 0.15 eV/Å. A learned potential proposes how the ions follow a strain or a field, and directions in which it slides are pinned. That can leave one cell's modulus a fifth too high. The moduli are Voigt's averages, an upper bound. Neighbours are counted within 0.4 Å of the sum of their covalent radii but not across four-membered rings, and their means are over the atoms. The mean bond length averages each kind of bond's median. The formation energy is from the elements' crystals and molecules, whose runs had their own cutoff and k-meshes, with no correction. The electrons' responses are plain r²SCAN's. The spectrum is our DFT code's, of independent electrons on a 2×2×2 mesh, with the empty bands raised by HSE06's shift. Tauc's line is fitted where α is 100,000 to 400,000 per cm. The index is at 1550 nm, from that spectrum alone. The index leaves out the defects' absorption, below the Tauc gap or under 0.25 eV in r²SCAN. A nearly gapless cell's index can be a fifth from the others'.", "check_against_measurements": {"summary": "Against measurements on chalcogenide films and glasses, this method's mean error, and its root-mean-square error in a change, were: density 3% low and 4% (32 cases, and 1 with no value); Young's modulus 14% low and 20% (32 cases); index 7% high and 11% (18 cases); dielectric constant κ 4% high and 24% (8 cases, and 2 with no value); Tauc gap 22% low and 29% (27 cases). Over amorphous materials of all sorts, they were 1% high and 2% for 50 bond lengths, and 1% high and 13% for 53 coordination numbers. Between like materials the Tauc gap did no better than predicting no change. There were too few cases to judge dielectric constant κ. No formation energy or thermal conductivity was compared. The check didn't have our DFT code's relaxation, spectra and levels, so the errors with those are untested.", "properties": {"density": {"bar": "met", "least_change_taken_as_resolved": "10%"}, "Young's modulus": {"bar": "missed, with an error in a change of 20%, against a bar of 13% and 44% for predicting no change", "least_change_taken_as_resolved": "22%"}, "refractive index": {"bar": "missed, with an error in a change of 11%, against a bar of 3.5% and 22% for predicting no change", "least_change_taken_as_resolved": "13%"}, "mean bond length": {"bar": "missed, with an error in a change of 2.7% among films, against a bar of 2% and 22% for predicting no change", "least_change_taken_as_resolved": "4%"}, "mean coordination number": {"bar": "missed, with an error in a change of 13% (15% among films), against a bar of 10% and 69% for predicting no change", "least_change_taken_as_resolved": "17%"}}, "failed": {"Tauc gap, between like materials": "an error in a change of 29%, against a bar of 9% and 24% for predicting no change"}}, "atoms_in_the_cell": {"Ge": 50, "In": 20, "Se": 30}, "density_g_per_cm3": 5.539, "youngs_modulus_gpa": null, "mean_coordination": 3.66, "mean_bond_length_angstrom": 2.595, "formation_energy_ev_per_atom": -0.141, "refractive_index": null, "bulk_modulus_gpa": null, "shear_modulus_gpa": null, "hse06_gap_between_levels_at_gamma_ev": 0.419, "failures": ["It gave no response to a field. As VASP had left it, its gap in r²SCAN is under 0.25 eV, which is too narrow for a finite field."], "structure_from_the_learned_potential": {"cubic_cell_side_angstrom": 13.638, "positions_angstrom": {"Ge": [[3.461, 1.434, 5.504], [13.578, 4.108, 0.762], [2.132, 1.195, 1.512], [2.042, 10.798, 2.716], [11.167, 0.269, 4.346], [0.216, 5.371, 2.891], [1.081, 2.321, 13.18], [11.195, 13.362, 0.19], [4.837, 9.193, 0.281], [7.939, 12.64, 2.048], [6.023, 5.214, 9.107], [7.942, 2.603, 0.804], [8.754, 0.318, 3.965], [4.467, 10.553, 2.288], [11.281, 11.008, 12.937], [12.753, 0.936, 12.351], [12.101, 12.86, 2.368], [8.785, 0.321, 0.182], [5.615, 9.673, 4.358], [8.335, 8.209, 1.862], [6.144, 7.222, 0.962], [0.209, 12.757, 11.05], [2.743, 2.629, 3.442], [8.853, 10.491, 2.787], [1.744, 7.246, 3.011], [10.678, 5.226, 0.131], [8.251, 2.691, 3.345], [5.497, 12.75, 2.356], [2.254, 6.34, 10.125], [6.269, 3.861, 4.271], [11.352, 10.548, 2.639], [10.651, 7.24, 1.566], [2.62, 8.325, 13.178], [8.024, 10.201, 5.184], [12.281, 9.053, 0.785], [1.827, 1.276, 7.522], [5.04, 3.664, 12.025], [1.594, 12.831, 8.899], [1.945, 8.687, 10.862], [0.915, 12.942, 2.491], [1.081, 3.926, 4.604], [6.823, 6.142, 5.06], [4.35, 0.54, 0.729], [4.571, 3.97, 2.548], [11.524, 5.952, 3.592], [8.636, 4.354, 12.775], [5.459, 2.711, 0.619], [6.522, 5.635, 12.639], [3.998, 6.332, 2.139], [1.106, 8.987, 1.402]], "In": [[13.114, 3.814, 9.898], [4.299, 9.646, 9.768], [1.834, 10.276, 5.3], [12.939, 8.506, 11.559], [10.587, 13.464, 8.477], [2.365, 3.81, 11.257], [8.838, 3.068, 10.459], [7.85, 12.458, 11.893], [9.548, 7.202, 11.488], [10.311, 8.864, 6.481], [9.133, 9.725, 9.593], [11.842, 7.797, 8.913], [5.977, 1.029, 8.292], [9.843, 4.664, 6.993], [12.902, 2.111, 4.952], [3.812, 12.754, 12.215], [6.59, 9.303, 7.758], [12.299, 12.273, 6.13], [5.159, 13.136, 4.972], [2.354, 4.825, 6.849]], "Se": [[5.603, 10.716, 12.151], [0.525, 6.117, 8.451], [11.996, 11.229, 10.57], [13.143, 1.906, 7.612], [8.067, 12.303, 9.319], [6.679, 7.104, 10.707], [3.992, 6.481, 8.311], [1.554, 7.65, 5.342], [5.085, 3.302, 6.272], [10.117, 3.937, 4.359], [12.757, 5.53, 12.56], [1.443, 11.652, 12.751], [7.692, 12.872, 5.851], [1.031, 13.437, 4.864], [0.587, 10.968, 7.665], [2.956, 5.953, 13.589], [3.868, 12.5, 9.541], [11.734, 6.377, 5.974], [7.654, 6.276, 7.331], [11.395, 3.163, 1.233], [6.435, 1.849, 11.04], [3.085, 2.801, 8.84], [8.595, 7.465, 4.216], [10.647, 5.287, 9.45], [8.916, 2.305, 7.905], [4.866, 7.439, 5.028], [11.176, 1.624, 10.649], [9.07, 10.123, 12.671], [12.257, 9.86, 4.764], [4.398, 10.847, 6.157]]}}, "structure_relaxed_by_dft": {"cubic_cell_side_angstrom": 13.549, "positions_angstrom": {"Ge": [[2.928, 1.053, 5.311], [0.199, 4.166, 0.798], [2.269, 1.217, 1.491], [2.092, 10.716, 2.568], [11.295, 0.182, 4.248], [0.218, 5.51, 2.886], [1.265, 2.332, 13.104], [11.19, 0.098, 13.436], [4.814, 9.109, 0.271], [7.907, 12.553, 1.988], [5.932, 5.173, 8.98], [8.015, 2.686, 1.007], [8.885, 0.26, 3.872], [4.546, 10.481, 2.278], [11.336, 11.227, 12.788], [12.827, 1.365, 11.948], [12.063, 12.925, 2.099], [8.733, 0.454, 0.246], [5.604, 9.601, 4.366], [8.41, 8.078, 1.757], [6.187, 7.161, 0.898], [0.158, 12.804, 10.873], [2.681, 2.636, 3.447], [8.857, 10.405, 2.589], [1.896, 7.22, 3.04], [10.782, 5.01, 0.112], [8.396, 2.692, 3.537], [5.515, 12.725, 2.464], [2.244, 6.1, 10.164], [6.344, 3.838, 4.393], [11.334, 10.574, 2.396], [10.755, 7.128, 1.404], [2.618, 8.183, 13.138], [8.1, 9.997, 4.986], [12.233, 9.0, 0.632], [1.607, 1.25, 7.471], [5.227, 3.652, 12.078], [1.51, 12.697, 8.767], [1.952, 8.497, 10.799], [0.973, 12.877, 2.319], [0.99, 3.94, 4.577], [6.887, 6.131, 5.066], [4.454, 0.49, 0.716], [4.638, 3.891, 2.655], [11.572, 6.513, 3.747], [8.74, 4.122, 12.655], [5.567, 2.655, 0.745], [6.733, 5.589, 12.527], [4.139, 6.262, 2.208], [1.097, 8.864, 1.387]], "In": [[12.69, 3.344, 10.047], [4.27, 9.513, 9.746], [1.608, 10.308, 5.137], [12.908, 8.554, 11.479], [9.704, 13.383, 7.92], [2.702, 3.776, 11.386], [8.713, 2.722, 10.308], [8.034, 12.922, 11.498], [9.557, 7.63, 11.854], [10.223, 9.391, 6.75], [9.169, 9.69, 9.632], [11.878, 7.228, 9.147], [5.723, 1.085, 7.952], [9.757, 4.706, 7.048], [12.464, 2.391, 4.917], [3.79, 12.56, 12.142], [6.37, 9.424, 7.658], [11.759, 12.084, 6.304], [5.161, 13.151, 5.152], [2.436, 4.603, 6.797]], "Se": [[5.557, 10.541, 12.048], [0.424, 5.364, 8.688], [12.022, 11.071, 10.4], [12.787, 1.794, 7.627], [7.568, 11.941, 9.086], [6.648, 7.067, 10.645], [3.821, 6.411, 8.257], [1.587, 7.65, 5.348], [5.067, 3.473, 6.357], [10.295, 4.146, 4.465], [12.859, 5.415, 12.382], [1.324, 11.67, 12.633], [7.795, 12.686, 5.716], [0.988, 13.238, 4.753], [0.459, 10.871, 7.546], [3.042, 5.83, 0.05], [3.778, 12.38, 9.442], [11.376, 6.92, 6.578], [7.628, 6.326, 7.367], [11.592, 3.13, 1.429], [6.213, 1.784, 10.729], [2.987, 2.625, 8.85], [8.613, 7.484, 4.137], [10.455, 4.809, 9.619], [8.505, 2.333, 7.587], [4.908, 7.384, 5.07], [10.268, 0.593, 10.427], [9.024, 10.487, 12.55], [12.103, 9.824, 4.574], [4.311, 10.763, 6.081]]}}, "structure_as_vasp_had_left_it": {"cubic_cell_side_angstrom": 13.589, "positions_angstrom": {"Ge": [[2.978, 1.058, 5.314], [0.128, 4.107, 0.799], [2.15, 1.226, 1.484], [2.088, 10.75, 2.61], [11.26, 0.233, 4.296], [0.232, 5.464, 2.872], [1.153, 2.308, 13.048], [11.142, 13.416, 0.116], [4.831, 9.22, 0.312], [7.882, 12.558, 1.993], [6.066, 5.215, 9.044], [7.94, 2.623, 0.933], [8.861, 0.197, 3.89], [4.549, 10.556, 2.339], [11.256, 11.07, 12.885], [12.68, 0.992, 12.174], [12.075, 12.82, 2.27], [8.736, 0.377, 0.196], [5.612, 9.622, 4.415], [8.404, 8.123, 1.732], [6.158, 7.234, 0.888], [0.108, 12.698, 10.925], [2.663, 2.644, 3.434], [8.818, 10.408, 2.625], [1.842, 7.244, 2.98], [10.752, 5.056, 0.181], [8.294, 2.599, 3.479], [5.5, 12.808, 2.536], [2.271, 6.282, 10.108], [6.306, 3.847, 4.331], [11.318, 10.513, 2.551], [10.75, 7.189, 1.419], [2.641, 8.298, 13.117], [8.099, 10.039, 5.021], [12.261, 9.063, 0.696], [1.628, 1.285, 7.447], [5.071, 3.676, 12.008], [1.501, 12.797, 8.814], [1.911, 8.659, 10.794], [0.943, 12.893, 2.372], [1.041, 3.986, 4.614], [6.9, 6.127, 5.029], [4.385, 0.518, 0.771], [4.592, 3.928, 2.595], [11.454, 6.149, 3.675], [8.669, 4.246, 12.775], [5.481, 2.689, 0.656], [6.599, 5.623, 12.578], [4.087, 6.309, 2.142], [1.115, 8.936, 1.349]], "In": [[13.085, 3.605, 9.959], [4.227, 9.637, 9.659], [1.676, 10.342, 5.206], [12.858, 8.418, 11.535], [10.171, 13.424, 8.343], [2.462, 3.802, 11.197], [8.732, 3.009, 10.401], [7.794, 12.449, 11.837], [9.725, 7.25, 11.627], [10.257, 9.217, 6.707], [9.059, 9.543, 9.608], [11.935, 7.558, 8.855], [5.89, 1.107, 8.067], [9.831, 4.676, 7.083], [12.585, 2.376, 4.859], [3.753, 12.685, 12.205], [6.509, 9.456, 7.763], [11.922, 12.239, 6.35], [5.25, 13.209, 5.295], [2.489, 4.706, 6.821]], "Se": [[5.551, 10.668, 12.064], [0.559, 5.873, 8.447], [11.926, 11.081, 10.487], [12.895, 1.872, 7.527], [7.859, 12.186, 9.224], [6.783, 7.1, 10.681], [3.994, 6.467, 8.287], [1.581, 7.67, 5.294], [5.093, 3.426, 6.318], [10.155, 3.951, 4.47], [12.825, 5.48, 12.554], [1.342, 11.652, 12.688], [7.894, 12.664, 5.807], [0.987, 13.286, 4.789], [0.514, 10.912, 7.627], [3.064, 5.921, 13.523], [3.775, 12.546, 9.515], [11.515, 6.684, 6.196], [7.694, 6.325, 7.316], [11.565, 3.104, 1.423], [6.283, 1.804, 10.834], [3.06, 2.669, 8.78], [8.627, 7.467, 4.104], [10.593, 5.113, 9.577], [8.742, 2.249, 7.764], [4.911, 7.383, 5.036], [10.858, 1.348, 10.552], [9.037, 10.139, 12.621], [12.136, 9.946, 4.765], [4.35, 10.777, 6.16]]}}, "notes_on_the_results": {"why_null": "Values of refractive_index that aren't known to be sound are left out. Values of youngs_modulus_gpa, bulk_modulus_gpa and shear_modulus_gpa that aren't known to be sound are left out."}, "run_times": ["melt and quench on a learned NEP in LAMMPS, and an anneal on PET-MAD-S 1.6, 6 runs (100 atoms): 832 to 1,537 s each on 4 vCPUs (AMD EPYC, Intel Xeon).", "r²SCAN+rVV10 relaxation in our DFT code, 6 runs (100 atoms): 102 to 309 s each on 8 vCPUs (AMD EPYC).", "r²SCAN optical spectrum and HSE06 levels in our DFT code, 6 runs (100 atoms): 98 to 132 s each on 16 vCPUs (AMD EPYC)."]}